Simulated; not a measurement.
{"formula": "GeO", "space_group": "Pca2_1", "property": "point defect", "of": {"defect": "Mg on Ge's site"}, "method": {"name": "r²SCAN+rVV10 supercell at one k-point, searched from several starting structures in PBEsol, relaxed in VASP, given its energies by single points in our DFT code, corrected for its size, and set against HSE06's band edges", "program": "VASP 6.6.1 for the supercells' structures, with our DFT code for their energies, our DFT code for the band edges and the permittivity, and pydefect 0.10.1 for the correction", "known_error": "This sort of defect wasn't checked systematically, but donors' levels deeper than 0.1 eV were 0.4 eV from measured ones on average, and anion vacancies' 0.6 eV; formation energies were 0.5 eV off for Schottky and Frenkel pairs, nearly all in halides, and a like calculation of neutral oxygen vacancies was 0.8 eV off. All those tests but the oxygen vacancies' had VASP's energies for the supercells, and not our DFT code's. The cells weren't relaxed again in our DFT code, which would usually change the energies only slightly. A capture's relaxation and emission peak are more sensitive to that."}, "notes": ["Charges from +2 to −2 were calculated, in a supercell of 64 atoms whose images lie 10.5 Å apart. There, at one mean-value k-point, away from Γ, VASP relaxed 16 defect structures with PBEsol, and then, with r²SCAN+rVV10, the best at each charge that the defect held. A relaxation stops, often at its first step in the second functional, once it is predicted to gain under 4 meV more in the first or 8 meV in the second, and that gain is counted. One that runs out of steps may have up to 50 meV left. The size correction (after Kumagai and Oba) uses a static permittivity of 8.1 to 11.7 by axis.", "An electron that might trap itself beside it wasn't sought. This Mg has its usual valence at a charge of 0, so at −2 the last electrons may be trapped on the host's atoms beside it. Only the nearest neighbours are listed, so longer bonds may be left out. HSE06 often makes so wide a gap too narrow, by a few tenths of an eV or, in the widest, by over 2 eV, so levels may lie further from one edge or both than is given, and one just inside the true gap may be missed. The edges' error also passes into the formation energies of charged states, and of those with a shallow or localised carrier.", "The remaining notes are on the crystal's structure and ground state.", "The gap in r²SCAN+rVV10 is typically 20 to 30% too narrow, by our tests."], "caution": "Some of these results are doubtful; see the notes after them.", "values": {"host_band_gap_eV": 2.71, "stable_charges": [0, -2], "further_charges_may_be_stable": true, "transition_levels": [{"charges": "0/-2", "above_valence_band_eV": 1.9, "below_conduction_band_eV": 0.81}], "formation_energy_with_fermi_level_at_valence_band_top_eV": {"0": 1.34, "-1": 3.25, "-2": 5.14}, "formation_energy_with_fermi_level_in_mid_gap_eV": 1.34, "growth_for_these_energies": {"favours_the_defect": "most", "chemical_potentials_from_elements_at_0_K_eV": {"Mg": -3.48, "Ge": 0.0}, "in_equilibrium_with": ["the phases into which the crystal would decompose, in its place", "elemental Ge", "solid GeO₂ from the Materials Project", "solid MgGeO₃ from the Materials Project"]}, "capture_of_a_carrier": {"charge_before": -2, "captures": "hole", "zero_phonon_line_eV": 1.89, "relaxation_energy_eV": 0.56, "mean_phonon_energy_meV": 37, "huang_rhys_factor": null, "classical_barrier_to_nonradiative_capture_eV": null, "emission_peak_if_radiative_eV": 1.33, "emission_width_at_300_K_eV": 0.43}}, "structure": {"cell": {"a": 5.054, "b": 5.268, "c": 4.739}, "sites": [["Ge", "4a", 0.0372, 0.22, 0], ["O", "4a", 0.1232, 0.0951, 0.369]], "relaxed_in": "r²SCAN+rVV10", "starting_structure": "a guess, made by putting other elements into another crystal's structure, and relaxing or resizing it with learned potentials"}, "ground_state": {"method": "r²SCAN+rVV10", "program": "our DFT code", "energy_above_hull_meV_per_atom": 170, "magnetic_order": "none"}, "notes_on_the_results": {"notes": ["Aligned by the mean electrostatic potential, HSE06's valence-band top lies 0.26 eV below r²SCAN+rVV10's, and its conduction-band bottom 0.29 eV above r²SCAN+rVV10's, whose gap is 2.16 eV with the supercell's settings. Unless it is said below, a deep level stays put while those edges move, so its depth changes by that edge's shift.", "The formation energies and levels are from single points in our DFT code with r²SCAN+rVV10, at the same k-point, on the structures that VASP relaxed: the perfect cell's and the defect's at charges of +2, 0, −1 and −2. The elements' energies are our DFT code's too, as the chemical potentials are. The structures, the spins, the orbitals that decide which states count and the relaxation that follows a capture are VASP's. So are r²SCAN's own gap and band edges above.", "The level (0/−2) takes more than one electron at once, but there the charge −1 lies 0.01 eV higher, so near that a negative U isn't shown.", "At a charge of 0, it has 3 O at 1.91 Å, where Ge had 3 O at 1.92 to 1.95 Å, and lies 0.3 Å off the site. At a charge of −2, it has 3 O at 1.97 to 2.03 Å, where Ge had 3 O at 1.92 to 1.95 Å, and one Ge atom has moved 0.9 Å towards the defect's site.", "These energies put the crystal 170 meV per atom above its competing phases of other formulas, so it is taken as level with them, which narrows the chemical potentials' range or fixes them.", "At a charge of −2 the defect can capture a hole from the valence-band top, which frees 1.89 eV. The atoms then move, and give 0.56 eV to phonons, so the emission peaks at 1.33 eV. Of that relaxation, 0.12 eV is the correction for the cell's size, mostly for the ions' polarisation beyond it. The motion and its forces are only those within the cell. By the forces that set off that motion, the phonons' mean energy is 37 meV. That makes the band 0.34 eV wide at half its height in the cold, and 0.43 eV at 300 K. The classical barrier to capture and the Huang–Rhys factor are too sensitive to the small forces that were left on the initial structure to be given. Any error in HSE06's gap passes into these energies. This capture is at the level (−1/−2), 1.89 eV above the valence-band top and 0.82 eV below the conduction-band bottom. That isn't among the levels above, since the state at a charge of −1 misses being stable by 0.01 eV where it comes nearest. In that state, with one unpaired electron and 35% of the atoms' spin on one Ge and one Mg, it has 3 O at 1.95 to 1.98 Å, where Ge had 3 O at 1.92 to 1.95 Å. Stiff modes rule the phonons' mean energy, and far softer ones may rule the atoms' motion, so a Huang–Rhys factor made from that energy couldn't be trusted. In our tests in GaN, this method's emission peaks were 0.15 to 0.9 eV too low.", "With the Fermi level at the valence-band top, the formation energy is 5.68 eV at a charge of +2. By these runs that charge is never stable, and in a larger cell the defect may not keep it.", "O₂ is taken as no richer than at 1000 K and 1 bar, and all else is at 0 K. With the Fermi level less than 0.14 eV below the conduction-band bottom its energy is below zero, so it would form until it had pushed the Fermi level back. No growth is in equilibrium with so unstable a crystal. Its own atoms' chemical potentials are on average 0.17 eV higher than those that are used, and one element's may be many times that, which would shift the formation energies, but not the levels."]}, "run_times": {"this_property": ["Our DFT code, r²SCAN single point, 2 runs (8 atoms): 8 s (96 k-points) and 16 s (300 k-points) on 4 vCPUs (AMD EPYC).", "Our DFT code, r²SCAN single point with band energies, 2 runs (8 atoms, 96 k-points): 10 s (bands at 21 k-points) and 19 s (bands at 114 k-points) on 4 vCPUs (AMD EPYC).", "Our DFT code, HSE06 single point with band energies (8 atoms, 5×5×5 k-mesh, bands at 2 k-points): 34 s on 16 vCPUs (AMD EPYC).", "Our DFT code, r²SCAN single point with band energies (8 atoms, 192 k-points, bands at 4 k-points): 9 s on 4 vCPUs (AMD EPYC).", "Our DFT code, r²SCAN DFPT Γ-point phonons, permittivity and Born charges with their ground state (8 atoms, 108 k-points, further k-points of its own for the field's response): 20 s on 16 vCPUs (AMD EPYC).", "pydefect, finite-size charge corrections, 19 runs: 2 to 3 s each on 4 vCPUs, summing to 44 s.", "Our DFT code, r²SCAN+rVV10 single point, 5 runs (64 atoms, 1 k-point): from 24 s to 77 s (spin-polarised, charged cell) on 4 vCPUs (Intel Xeon), summing to 3.7 min.", "Our DFT code, r²SCAN+rVV10 single point with band energies (8 atoms, 192 k-points, bands at 4 k-points): 17 s on 4 vCPUs (Intel Xeon).", "Its runs, timed or not, include those on the perfect crystal, and any on an element, but not those behind its hull of competing phases."]}}